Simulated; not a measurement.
{"formula": "NaAlW2O8", "space_group": "C2/c", "property": "relaxed structure and formation energy", "method": {"name": "r²SCAN", "program": "dft", "known_error": "On oxides and halides in our tests, it missed measured formation enthalpies by 0.07 eV per atom and volumes by 1% on average. Its competing phases and elements may have used any of our builds. Put on one zero, their energies agreed within 0.13 meV per atom in nine of ten, but about one magnetic run in fifty ended in another state."}, "notes": ["A learned potential took the relaxation's first steps, and DFT finished it. No distortion of lower symmetry was looked for, except any that an order of spins or orbitals brings, so the crystal may be unstable against one.", "The values with spin–orbit coupling rest on a further run, with no atom moved. All the others leave it out.", "The hull is built from a list of measured and predicted phases of these elements, in the same method. Most of those were relaxed by a learned potential and then loosely by DFT, which in a few left the potential's cell as it was.", "In our tests the cohesive energies of 22 transition metals missed by 0.4 eV per atom on average, and a compound carries its elements' errors in proportion.", "A label such as O1 counts that element's sites, in the structure's order.", "Through its 6 O, Na shares edges with 2 Al, and corners with 6 W. Through its 6 O, Al shares edges with 2 Na, and corners with 6 W. Through its 4 O, W shares corners with 3 Na and 3 Al.", "The formation energy is relative to bcc Na, fcc Al, bcc W and O₂ molecules.", "In a wide-gap oxide of Ti, V, Nb, Ta, Mo or W, the gap in r²SCAN is typically 0 to 15% below the measured edge of absorption, by our tests."], "values": {"formation_energy_eV_per_atom": -2.521, "energy_above_hull_meV_per_atom": 20, "cohesive_energy_eV_per_atom": 6.13, "band_gap_eV": 4.99, "gap_is_direct": false, "least_direct_gap_eV": 5.04, "density_g_per_cm3": 5.4, "volume_Å3_per_atom": 13.98, "magnetic_order": "none", "formation_energy_with_spin_orbit_eV_per_atom": -2.513, "band_gap_with_spin_orbit_eV": 4.97, "least_direct_gap_with_spin_orbit_eV": 5.02, "dimensions_of_bonding": 3, "is_polar": false, "nearest_neighbours_Å": {"W–O": 1.74, "Al–O": 1.87, "Na–O": 2.37}, "neighbours": {"Na": "6 O (2 at 2.37, 2 at 2.45 and 2 at 2.67 Å) [2 more O at 3.05 Å]", "Al": "6 O (2 at 1.87, 2 at 1.89 and 2 at 1.90 Å) [AlO₆ octahedron]", "W": "4 O at 1.74 to 1.80 Å [WO₄ tetrahedron, angles 106 to 112°]", "O1": "1 W at 1.80 Å, 1 Al at 1.89 Å (W–O–Al 131°) and 1 Na at 2.37 Å", "O2": "1 W at 1.77 Å and 1 Al at 1.90 Å (W–O–Al 165°)", "O3": "1 W at 1.79 Å, 1 Al at 1.87 Å (W–O–Al 153°) and 1 Na at 2.67 Å", "O4": "1 W at 1.74 Å and 1 Na at 2.45 Å"}, "shortest_distances_of_other_pairs_Å": {"Na–Al": 3.32, "Al–W": 3.37, "Na–W": 3.39}, "lowest_mixture_of_other_formulas": [{"formula": "Na2W4O13", "space_group": "P-1", "share_of_atoms": 0.792, "formation_energy_eV_per_atom": -2.333, "structure_is_from": "the Materials Project"}, {"formula": "Al2O3", "space_group": "R-3c", "share_of_atoms": 0.208, "formation_energy_eV_per_atom": -3.308, "structure_is_from": "the Materials Project"}], "energy_above_that_mixture_meV_per_atom": 15}, "structure": {"cell": {"a": 9.676, "b": 5.272, "c": 13.154, "beta": 90.87}, "sites": [["Na", "4e", 0, 0.0805, 0.25], ["Al", "4a", 0, 0, 0], ["W", "8f", 0.1735, 0.4658, 0.6218], ["O", "8f", 0.0724, 0.1789, 0.6136], ["O", "8f", 0.0918, 0.2975, 0.0468], ["O", "8f", 0.1531, 0.0819, 0.4209], ["O", "8f", 0.173, 0.4188, 0.2458]], "relaxed_in": "r²SCAN", "before_relaxation": {"source": "a calculated one from the Materials Cloud three-dimensional crystals database, as copied in the data set Massive Atomic Diversity", "space_group": "C2/c", "cell": {"a": 9.73, "b": 5.241, "c": 13.19, "beta": 91.73}, "sites": [["Na", "4e", 0, 0.082, 0.25], ["Al", "4a", 0, 0, 0], ["W", "8f", 0.1769, 0.4642, 0.6218], ["O", "8f", 0.0732, 0.1775, 0.6145], ["O", "8f", 0.0939, 0.2995, 0.0452], ["O", "8f", 0.151, 0.0862, 0.4214], ["O", "8f", 0.1785, 0.4116, 0.2453]]}}, "notes_on_the_results": {"notes": ["The crystal lies 20 meV per atom above another structure of this formula, one built by analogy with a form of NaGaW₂O₈, in space group P2/c. That structure has a formation energy of −2.541 eV per atom and 11.2 Å³ per atom, and is listed with 24 atoms in its primitive cell. On its own mesh of k-points, that structure's gap is 3.6 eV in r²SCAN.", "No moments survive from a start with parallel spins.", "The band gap is indirect, from Γ to the zone-boundary point k = (0.5, 0.5, −0.5). The least direct gap lies at the zone-boundary point k = (0.5, 0.5, 0). Here k is in the reciprocal axes of the conventional cell."]}, "run_times": {"relaxation_and_ground_state": ["The learned potential PET-MAD, first guess at the structure, which DFT may not use (24 atoms): 17 s on 4 vCPUs (AMD EPYC).", "r²SCAN single point, 2 runs (24 atoms): 9 s (16 k-points) and 17 s (30 k-points, spin-polarised) on 4 vCPUs (AMD EPYC).", "r²SCAN single point (24 atoms, 120 k-points): 8 s on 16 vCPUs (AMD EPYC).", "r²SCAN relaxation (24 atoms, 30 k-points, 7 steps): 11 s on 16 vCPUs (AMD EPYC).", "r²SCAN single point with band energies, 2 runs (24 atoms, 30 k-points): 9 s (bands at 34 k-points) and 13 s (bands at 78 k-points) on 16 vCPUs (AMD EPYC).", "r²SCAN+SOC single point with band energies (24 atoms, 16 k-points, bands at 11 k-points): 17 s on 16 vCPUs (AMD EPYC).", "Together these used 18 vCPU-minutes."]}}